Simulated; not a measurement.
{"formula": "Rb2Fe(SO4)2·6H2O", "space_group": "P2_1/c", "property": "refractive index and optical absorption", "method": {"name": "r²SCAN+U by independent particles, moved to HSE06's gap, without excitons, local fields, phonons or spin–orbit coupling", "program": "dft", "known_error": "We have no test on magnets, and in our tests on 54 other crystals with direct gaps over 1.2 eV, it missed the refractive index measured below the gap by 3% on average."}, "notes": ["In a magnet one shift for all transitions is crude, and those within an ion's own shell, which colour many such crystals, are missing.", "The onsets share the error of HSE06's gap. In our tests on 44 magnetic insulators of 3d metals, HSE06 missed the measured gap, mostly an edge of absorption, by 0.7 eV on average, and was usually too wide.", "The remaining notes are on the crystal's structure and ground state.", "In our tests on oxides, the gap in r²SCAN with a U missed measured ones by 0.5 eV on average, and was about as often too wide as too narrow.", "r²SCAN+U can choose the wrong magnetic order, or give one to a crystal that really has none."], "caution": "The crystal's structure or ground state is in some doubt; see the notes after the results.", "structure": {"cell": {"a": 6.275, "b": 12.416, "c": 9.17, "beta": 105.29}, "sites": [["Rb", "4e", 0.3457, 0.1506, 0.6299], ["Fe", "2a", 0, 0, 0], ["H", "4e", 0.0133, 0.6891, 0.6529], ["H", "4e", 0.0785, 0.5996, 0.7779], ["H", "4e", 0.0954, 0.1283, 0.2484], ["H", "4e", 0.3235, 0.0971, 0.2165], ["H", "4e", 0.325, 0.645, 0.5274], ["H", "4e", 0.3375, 0.5632, 0.4], ["S", "4e", 0.2711, 0.6377, 0.0971], ["O", "4e", 0.0165, 0.1142, 0.8242], ["O", "4e", 0.0574, 0.6749, 0.1208], ["O", "4e", 0.1702, 0.1182, 0.1684], ["O", "4e", 0.2331, 0.5727, 0.9577], ["O", "4e", 0.2985, 0.569, 0.4968], ["O", "4e", 0.3903, 0.57, 0.2271], ["O", "4e", 0.4118, 0.7322, 0.0878]], "relaxed_in": "r²SCAN+U (U = 2.5 eV on Fe)", "starting_structure": "a calculated one from the Materials Project"}, "values": {"refractive_index_at_long_wavelengths": 1.52, "electronic_permittivity": 2.31, "refractive_index_at_589_nm": 1.53, "refractive_index_at_589_nm_by_polarisation": {"nearly perpendicular to the bc plane": 1.52, "along b": 1.53, "at 8° from c": 1.54}, "birefringence_at_long_wavelengths": 0.013, "birefringence_at_589_nm": 0.014, "abbe_number": 74, "onset_of_direct_absorption_at_1_per_μm_eV": 6.47, "onset_above_band_gap_eV": 2.18, "onset_of_direct_absorption_at_10_per_μm_eV": 8.17, "direct_absorption_at_589_nm_per_μm": 0, "efficiency_of_an_ideal_solar_cell_0.5_μm_thick_by_direct_absorption_percent": 0.0}, "measured": ["Measured: refractive index 1.4977 (at 589 nm, greatest principal value).", "Measured: refractive index 1.4836 (single crystal, at 687 nm, middle principal value).", "Measured: refractive index 1.4978 (single crystal, at 431 nm, middle principal value).", "Measured: refractive index 1.5088 (single crystal, at 431 nm, greatest principal value).", "Measured: refractive index 1.478 (single crystal, at 687 nm, least principal value).", "Measured: size of the birefringence 0.0162 (monoclinic Tutton's salt, single crystal, at 589 nm)."], "ground_state": {"method": "r²SCAN+U", "program": "dft", "energy_above_hull_meV_per_atom": 0, "magnetic_order": "ferromagnetic", "kind_of_order_is_decided_in_this_method": false}, "notes_on_the_results": {"notes": ["Every transition is moved up by 0.63 eV, which makes the least direct gap 4.30 eV, as in HSE06. That is also its band gap, to within 0.02 eV.", "The transition across r²SCAN+U's least direct gap, at Γ, is forbidden or nearly so: its Kane energy 2|p|²/m is under 0.01 eV. No transition at that point up to 3.0 eV higher has a mean Kane energy of 1 eV.", "Direct absorption that is under 1 per μm, but can still matter in a thick piece, begins at the least direct gap of 4.30 eV.", "Some polarisation reaches 1 per μm at 6.44 eV, and each has done so by 6.56 eV. But they don't all reach it at once until 7.31 eV.", "The remaining notes are on the crystal's structure and ground state.", "The magnetic order is undecided, since the lowest states are too close to rank with confidence."]}, "run_times": {"this_property": ["HSE06 single point with band energies (62 atoms, 12 k-points, bands at 8 k-points, spin-polarised): 2.3 min on 32 vCPUs (AMD EPYC).", "r²SCAN+U single point with independent-particle optics (62 atoms, 63 k-points, 316 bands, k·p interpolation between the k-points, spin-polarised): 2.7 min on 16 vCPUs (AMD EPYC).", "r²SCAN+U single point with independent-particle optics (62 atoms, 63 k-points, 1 k-point for the optics, 107 empty bands, spin-polarised): 4.8 min on 16 vCPUs (AMD EPYC).", "Together these used 3.2 vCPU-hours."]}}